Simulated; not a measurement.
{"formula": "ZnGa2Se4", "space_group": "I-4", "property": "the gap and the moments in a hybrid functional", "method": {"name": "a hybrid functional, starting from the crystal as relaxed in r²SCAN", "program": "dft", "settings": {"hybrid": "B3LYP"}, "run_in": "B3LYP", "as_run": ["The DFT code calculated the crystal as relaxed in r²SCAN, with no atom moved, in B3LYP, which has 20% exact exchange at every range, with parameters fitted to molecules."], "in_general": "Bands and any moments are made self-consistent in the hybrid from the ground state's magnetic order, with atoms held and without spin–orbit coupling. The less a crystal screens, the more exact exchange it needs. In our tests against 125 nonmagnetic solids' measured gaps, HSE06 was mostly nearer where PBE0 gave under 5 eV, which averaged 0.5 too wide. PBE0 was nearer above. Beyond 6.5 eV both fell short. The DFT code gives the levels and the moments, and our own scripts find the band edges among them."}, "notes": ["The DFT code calculated the crystal as relaxed in r²SCAN, with no atom moved, in B3LYP, which has 20% exact exchange at every range, with parameters fitted to molecules."], "structure": {"cell": {"a": 5.569, "c": 10.929}, "sites": [["Zn", "2a", 0, 0, 0], ["Ga", "2b", 0, 0, 0.5], ["Ga", "2c", 0, 0.5, 0.25], ["Se", "8g", 0.2362, 0.257, 0.6322]], "relaxed_in": "r²SCAN", "starting_structure": "a calculated one from the Materials Project"}, "values": {"band_gap_by_B3LYP_in_eV": 2.76}, "notes_on_the_results": {"notes": ["Band gap (B3LYP): 2.76 eV, direct, at Γ. r²SCAN's own gap is 2.04 eV, and direct."]}, "run_times": {"this_calculation": ["B3LYP single point with band energies (7 atoms, 4×4×4 k-mesh, bands at 2 k-points): 24 s on 16 vCPUs (AMD EPYC)."]}}